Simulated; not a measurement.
{"formula": "ScRhPdBi", "space_group": "F-43m", "property": "plasma frequency and Fermi velocity", "method": {"name": "r²SCAN", "program": "The DFT code and BoltzTraP2 26.3.1", "known_error": "In our tests on 28 metals, its plasma frequencies missed the measured ones by 13% in the median and were mostly too high, most of all in the magnets Fe and FeSn, at 1.7 and 2.6 times the measured."}, "notes": ["BoltzTraP2 interpolated the bands from 104 irreducible k-points. The sums over the Fermi surface are at 300 K, without spin–orbit coupling. The plasma frequency is Drude's, unscreened. All electrons are taken to have one mean free path λ, which isn't calculated. Correlations that make electrons heavier are left out."], "structure": {"cell": {"a": 6.621}, "sites": [["Sc", "4a", 0, 0, 0], ["Rh", "4c", 0.25, 0.25, 0.25], ["Pd", "4d", 0.75, 0.75, 0.75], ["Bi", "4b", 0.5, 0.5, 0.5]], "relaxed_in": "r²SCAN", "starting_structure": "a calculated one from the Alexandria database"}, "values": {"plasma_frequency_eV": 4.79, "rms_fermi_velocity_1e5_m_per_s": 5.29, "resistivity_times_mean_free_path_1e-16_ohm_m2": 11.9}, "ground_state": {"method": "r²SCAN", "program": "dft", "energy_above_hull_meV_per_atom": 141, "magnetic_order": "none"}, "notes_on_the_results": {"notes": ["On their own k-mesh, these sums have 0.57 states per eV and atom at the Fermi level."]}, "run_times": {"this_property": ["r²SCAN single point with band energies, 3 runs (4 atoms, 9×9×9 k-mesh): from 12 s (bands at 45 k-points) to 32 s (bands at 320 k-points) on 4 vCPUs (Intel Xeon), summing to 60 s.", "BoltzTraP2, band interpolation and Boltzmann transport, 2 runs (4 atoms, 4 bands): 8 s (45 irreducible k-points) and 8 s (104 irreducible k-points) on 4 vCPUs (AMD EPYC).", "Together these used 5.1 vCPU-minutes."]}}